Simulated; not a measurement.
{"formula": "PaP", "space_group": "Fm-3m", "property": "relaxed structure and formation energy", "method": {"name": "r²SCAN", "program": "dft", "known_error": "On compounds of Pa to Cm in our tests, with or without rVV10, it missed over 50 measured formation enthalpies by 0.07 to 0.08 eV per atom and 147 volumes by 2.2% on average. Its competing phases and elements may have used any of our builds. Put on one zero, their energies agreed within 0.13 meV per atom in nine of ten, but about one magnetic run in fifty ended in another state."}, "notes": ["A learned potential took the relaxation's first steps, and DFT finished it. No distortion of lower symmetry was looked for, except any that an order of spins or orbitals brings, so the crystal may be unstable against one.", "The values with spin–orbit coupling rest on a further run, with no atom moved. All the others leave it out. With Pa to Cm we haven't tested the coupling's effect on the formation energy against measurement, and it can differ much between functionals and between programs.", "The hull is built from a list of measured and predicted phases of these elements, in the same method. Most of those were relaxed by a learned potential and then loosely by DFT, which in a few left the potential's cell as it was.", "In our tests the cohesive energies of Th to Cm missed by up to 1 eV per atom.", "The states at the Fermi level are averaged over about 0.1 eV.", "Few compounds of Pa have been made, so a missing competing phase is likelier than usual.", "Protactinium has no stable isotope, so this crystal is radioactive.", "DFT can miss strong correlation in the 5f bands of protactinium, so the real states at the Fermi level may be quite different."], "caution": "Some of these results are doubtful; see the notes after them.", "structure": {"cell": {"a": 5.617}, "sites": [["Pa", "4a", 0, 0, 0], ["P", "4b", 0.5, 0.5, 0.5]], "relaxed_in": "r²SCAN", "before_relaxation": {"source": "a calculated one, made by putting other elements into a structure from the Materials Project or the Crystallography Open Database and relaxing it with the learned potential PET-OMat", "space_group": "Fm-3m", "cell": {"a": 5.608}, "sites": [["Pa", "4a", 0, 0, 0], ["P", "4b", 0.5, 0.5, 0.5]]}}, "values": {"formation_energy_eV_per_atom": -1.461, "energy_above_hull_meV_per_atom": 0, "cohesive_energy_eV_per_atom": 6.34, "band_gap_eV": 0.0, "states_at_fermi_level_per_eV_per_atom": 0.81, "unenhanced_sommerfeld_coefficient_mJ_per_K2_per_mol_of_atoms": 1.91, "density_g_per_cm3": 9.82, "volume_Å3_per_atom": 22.15, "magnetic_order": "none", "formation_energy_with_spin_orbit_eV_per_atom": -1.496, "band_gap_with_spin_orbit_eV": 0.0, "states_at_fermi_level_with_spin_orbit_per_eV_per_atom": 0.96, "dimensions_of_bonding": 3, "is_polar": false, "nearest_neighbours_Å": {"Pa–P": 2.81}, "neighbours": {"Pa": "6 P at 2.81 Å [PaP₆ octahedron]", "P": "6 Pa at 2.81 Å"}, "shortest_distances_of_other_pairs_Å": {"Pa–Pa": 3.97}, "lowest_mixture_of_other_formulas": [{"formula": "Pa3P4", "space_group": "I-43d", "share_of_atoms": 0.656, "formation_energy_eV_per_atom": -1.363, "structure_is_from": "the Materials Project"}, {"formula": "Pa7P4", "space_group": "C2/m", "share_of_atoms": 0.344, "formation_energy_eV_per_atom": -0.883, "structure_is_by_analogy": true}], "energy_above_that_mixture_meV_per_atom": -263}, "notes_on_the_results": {"notes": ["Through its 6 P, Pa shares edges with 12 Pa, and corners with 6 Pa (Pa–P–Pa 180°).", "The formation energy is relative to tetragonal Pa and black P (measured enthalpies usually start from red P or else from white P, which lies higher).", "Learned potentials relaxed some other structures of this formula and put them higher, and DFT didn't calculate them. The nearest is in space group P6_3/mmc, and is estimated to lie about 140 meV per atom higher.", "The relaxed crystal is itself among the listed phases, one built by analogy with a form of PuP.", "No lower state came from starting with parallel or opposed spins.", "Spin–orbit coupling's change in the states at the Fermi level is so large that it may come from a sharp peak in the density of states, and is then unreliable."]}, "run_times": {"relaxation_and_ground_state": ["r²SCAN single point, 8 runs: from 3 s to 10 s (both of those: 2 atoms, 11×11×11 k-mesh, spin-polarised, light settings) on 4 vCPUs, summing to 50 s.", "r²SCAN relaxation, 2 runs (2 atoms, 4 steps): 5 s (13×13×13 k-mesh) and 7 s (17×17×17 k-mesh) on 4 vCPUs.", "r²SCAN single point with band energies (2 atoms, 1,024 k-points, bands at 177 k-points): 4 s on 4 vCPUs (AMD EPYC 9R45).", "r²SCAN single point with density of states (2 atoms, 15×15×15 k-mesh): 6 s on 4 vCPUs (AMD EPYC).", "r²SCAN+SOC single point with density of states (2 atoms, 15×15×15 k-mesh): 5 s on 16 vCPUs (AMD EPYC).", "Together these used 6.1 vCPU-minutes."]}}